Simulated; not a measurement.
{"material": "amorphous P₁O₂.₁₄N₀.₂₄ on 4H-SiC", "family": "amorphous insulators on GaN and silicon carbide", "design": {"channel": "4H-SiC", "host": "P", "guest": null, "share": 0.4, "nitrogen": 0.1}, "what": "band alignment of amorphous P₁O₂.₁₄N₀.₂₄ on 4H-SiC(0001)", "method": "The line-up is the mean of 10 stacks in r²SCAN, and the insulator's edges are the median of 4 vibrating cells in dielectric-dependent PBE0. All were quenched with the learned potential PET-MAD. The channel's edges are HSE06's, with spin–orbit coupling. The code is our DFT code, but for the channel's lattice and spin–orbit shift and the permittivity, which are VASP's. The interfaces are abrupt, with no interlayer. A stack has a gap if r²SCAN gives it over 0.3 eV at its one k-point. The others are averaged in, and the barriers are unsound if they are the majority. The optical permittivity is from r²SCAN in VASP.", "check_against_measurements": {"summary": "Barriers for holes were compared with 18 photoemission values from three groups, mostly of simple oxides on GaN. A change of insulator within one group's values was 0.63 eV off, against 1.03 eV for predicting no change, but among the metal oxides alone it was hardly better than predicting no change. Barriers for electrons failed the same check (1.6 eV off, no better than no change), and oxynitrides, the interface's own dipole and the other properties are unchecked.", "properties": {"barrier for holes": {"bar": "missed, with an error in a change of 0.63 eV, where 0.5 was allowed and predicting no change gives 1.03", "least_change_taken_as_resolved": "0.65 eV"}}, "failed": {"barrier for electrons": "an error in a change of 1.63 eV, against a bar of 0.50 and 1.60 for predicting no change"}}, "known_limit": "Against 12 measured cases on GaN and SiC, ten of this method's conduction edges were within about 0.8 eV, as often high as low. MgO's was about 3 eV too low, and that of an oxide of Al and Ti 1.5 eV too high. So a change in the barrier for electrons between insulators was no better than predicting none.", "caveats": ["By our own rule, a cell is partly crystallised if its cations' strongest Bragg peak is over half a perfect crystal's. Glassy ones have 0.15 to 0.4 of it, and some lie between.", "The hybrid's gaps of these glasses can miss those of real films by about 2 eV either way. Silica's is 9.9 eV against a measured 8.9 (Afanas'ev and Stesmans, 2000), and MgO's barriers on GaN are 2.3 eV for holes and 0.1 for electrons, against a measured 1.2 and 2.8 (Supardan and colleagues, 2019)."], "percent_of_stacks_with_a_gap": 50.0, "channel_gap_ev": 3.137, "values": {"electron_barrier_ev": 4.286, "hole_barrier_ev": 1.253, "insulator_gap_ev": 8.677, "density_g_cm3": 1.888, "optical_permittivity": 2.033}, "standard_errors_of_sampling": {"electron_barrier_ev": 0.468, "hole_barrier_ev": 0.398, "insulator_gap_ev": 0.335, "density_g_cm3": 0.047, "optical_permittivity": 0.037}, "partly_crystallised_but_counted_with_the_rest": {"stacks": "0 of 10", "cells_of_the_glass": "0 of 4"}, "definitions": "The barrier for holes is the channel's valence edge less the insulator's, and that for electrons is the insulator's conduction edge less the channel's. By our own rule, the glass's valence edge passes over one filled level for every 20 anions, which in oxides usually puts it 0.2 to 0.7 eV under the highest, and with nitrogen can put it further. Its conduction edge passes over up to as many empty levels that are spread over fewer than ten atoms.", "run_times": ["r²SCAN and HSE06 on the channel's crystal in our DFT code (8 atoms): 8 s on 16 vCPUs (Intel Xeon).", "melt, quench and vibrations of the glass with PET-MAD, 6 runs (115 atoms): 1,892 to 2,780 s each on 4 vCPUs (AMD EPYC).", "r²SCAN relaxation of the glass in our DFT code, 4 runs (115 atoms): 360 to 850 s each on 16 vCPUs (AMD EPYC, Intel Xeon).", "levels of the glass in our DFT code, once with HSE06 and twice with dielectric-dependent PBE0, 4 runs (115 atoms): 270 to 405 s each on 16 vCPUs (AMD EPYC).", "r²SCAN relaxation of the glass in our DFT code, with no result, 2 runs: 661 to 1,967 s each on 16 vCPUs (AMD EPYC).", "melt and quench of the insulator on the channel with PET-MAD, 10 runs (284 atoms): 868 to 2,137 s each on 16 vCPUs (AMD EPYC, Intel Xeon).", "r²SCAN relaxation of the stack in our DFT code, 10 runs (380 atoms): 439 to 1,037 s each on 16 vCPUs (Intel Xeon)."]}